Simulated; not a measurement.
{"formula": "Cs2SbCl4F2", "space_group": "P-1", "property": "refractive index and optical absorption", "method": {"name": "r²SCAN+rVV10 by independent particles, moved to HSE06's gap, without excitons, local fields, phonons or spin–orbit coupling", "program": "dft", "known_error": "We have no test on magnets, and in our tests on 54 other crystals with direct gaps over 1.2 eV, it missed the refractive index measured below the gap by 3% on average."}, "notes": ["The onsets share the error of HSE06's gap. We have no test on such magnets, and in our tests on 44 magnetic insulators of 3d metals HSE06 missed the measured gap by 0.7 eV on average.", "The remaining notes are on the crystal's structure and ground state.", "r²SCAN+rVV10 can choose the wrong magnetic order, or give one to a crystal that really has none."], "caution": "Some of these results are doubtful; see the notes after them.", "values": {"refractive_index_at_long_wavelengths": 2.09, "electronic_permittivity": 4.37, "refractive_index_at_589_nm": 1.66, "refractive_index_at_589_nm_by_polarisation": {"at 56° from b": 1.37, "at 52° from c": 1.68, "at 36° from a": 1.88}, "birefringence_at_long_wavelengths": 0.911, "birefringence_at_589_nm": 0.509, "abbe_number": null, "onset_of_direct_absorption_at_1_per_μm_eV": 1.15, "onset_above_band_gap_eV": 0.05, "onset_of_direct_absorption_at_10_per_μm_eV": 1.15, "direct_absorption_at_589_nm_per_μm": 0, "efficiency_of_an_ideal_solar_cell_0.5_μm_thick_by_direct_absorption_percent": 7.5}, "structure": {"cell": {"a": 5.928, "b": 6.905, "c": 6.98, "alpha": 62.17, "beta": 81.74, "gamma": 78.93}, "sites": [["Cs", "2i", 0.3263, 0.3391, 0.3137], ["Sb", "1a", 0, 0, 0], ["Cl", "2i", 0.1832, 0.8447, 0.3573], ["Cl", "2i", 0.2151, 0.329, 0.8358], ["F", "2i", 0.2571, 0.8212, 0.8982]], "relaxed_in": "r²SCAN+rVV10", "starting_structure": "a calculated one from the Alexandria database"}, "ground_state": {"method": "r²SCAN+rVV10", "program": "dft", "energy_above_hull_meV_per_atom": 81, "magnetic_order": "antiferromagnetic"}, "notes_on_the_results": {"notes": ["Every transition is moved up by 0.66 eV, which makes the least direct gap 1.15 eV, as in HSE06. The band gap in HSE06 is 1.11 eV, and without phonons nothing is absorbed between the two.", "The transition across r²SCAN+rVV10's least direct gap is weak: its Kane energy 2|p|²/m is 0.20 eV, as a mean over polarisations. No transition at that point up to 3.0 eV higher has a mean Kane energy of 1 eV. But absorption is strong just above that gap, so the transition across the least direct gap doesn't describe the edge.", "Up to 8 eV, the mean ε₂, smoothed by 0.1 eV, has peaks of 0.66 at 3.7 eV, 5.1 at 4.8 eV, 2.4 at 6.5 eV and 1.7 at 7.1 eV.", "The mean index rises by 0.1806 from 656 to 486 nm, for an Abbe number of 3.6, which doesn't count, since the crystal absorbs at or near those wavelengths.", "Sunlight (AM1.5G) offers 44.0 mA/cm² above the band gap of 1.11 eV, of which a film 500 nm thick on a mirror, with no reflection at its front, absorbs 10.5. With only the radiative loss of a perfect absorber with that gap, a film's efficiency would be 7.5%. That is as uncertain as the absorption near the edge.", "The shift exceeds the gap that it corrects, so the strength of the absorption near the edge is uncertain. Where that absorption is strong, the index is uncertain too, even at long wavelengths. In a magnet one shift for all transitions is crude, and those within an ion's own shell, which colour many such crystals, are missing. If p, d or f levels of Sb form a band edge, spin–orbit coupling mixes them, which can brighten a weak or forbidden transition, though not one that parity forbids.", "The remaining notes are on the crystal's structure and ground state.", "The crystal's relaxation began in space group C2/m with 9 atoms in the primitive cell, and didn't keep that symmetry.", "In r²SCAN+rVV10, a gap as narrow as this crystal's is often half the real one, or less.", "By the formula's charges, its Sb has a partly filled s shell, so in the real crystal those ions may split into two valences, and have no moments. In our tests the lowest forms of BaBiO₃, SrBiO₃ and BiO₂ had two Bi sites and no moments."]}, "run_times": {"this_property": ["HSE06 single point with band energies (18 atoms, 18 k-points, bands at 10 k-points, spin-polarised): 97 s on 16 vCPUs (Intel Xeon).", "r²SCAN+rVV10 single point with independent-particle optics (18 atoms, 90 k-points, 45-point k-mesh for the optics, 164 bands, k·p interpolation between the k-points, spin-polarised): 99 s on 16 vCPUs (Intel Xeon).", "r²SCAN+rVV10 single point with independent-particle optics (18 atoms, 90 k-points, 1 k-point for the optics, 24 empty bands, spin-polarised): 35 s on 16 vCPUs (AMD EPYC).", "Together these used 62 vCPU-minutes."]}}